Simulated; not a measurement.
{"material": "Fd-3m LaMg₂(100) on P-6m2 WC(10-10)", "family": "joints between two conductors", "design": {"substrate": "WC", "film": "LaMg2", "fit": 1}, "method": "One abrupt interface between two stoichiometric slabs in vacuum, at 0 K, with the film strained to the substrate. Indices are on the axes of each space group's standard setting. Each crystal was relaxed beforehand in r²SCAN+rVV10 in VASP. The learned potential PET-MAD ranked its faces and endings, and with D3 chose the arrangement, and but for magnetic metals and some other magnets set the film's thinning and inner displacements and each slab's far face, which DFT holds as they are. r²SCAN+rVV10 in our DFT code (PAW, 480 eV, dipole correction) relaxed up to 6 Å on each side of the interface, and the same atoms of each slab alone, for up to three pairs of endings. The values are those of the pair with the highest work of separation less the cost of its two cuts, which is the potential's less what the bare slabs gain in DFT.", "check_against_measurements": {"summary": "The works were compared with published values for 30 pairs. The 6 pairs of solid elements, whose values rest on estimated surface energies, were 0.27 J/m² off (root mean square), but the 24 of a metal on a carbide, nitride or boride, mostly measured as liquid drops and then raised by 28% (the median by which the solid metals' calculated surface energies exceed their liquids' measured surface tensions), were 1.3 J/m² too high on average, and their differences hardly beat predicting none (1.15 against 1.26 J/m²). The work functions of 41 faces, nearly all of elements, were 0.31 eV off, and 0.11 eV too low on average. Works between other compounds, and the distance, are unchecked. About a fifth of the library was added after this comparison: most of its magnets, ordered alloys and semimetals, every crystal of over 24 atoms, and those with Pr, Nd or a noble gas.", "properties": {"work of separation": {"bar": "missed, with an error in a change of 1.18 J/m², against a bar of 0.45 and 1.44 for predicting no change", "least_change_taken_as_resolved": "1.45 J/m²"}, "contact potential": {"bar": "missed, with an error in a change of 0.41 eV, against a bar of 0.30 and 0.82 for predicting no change", "least_change_taken_as_resolved": "0.45 eV"}}}, "warnings": ["Nothing tests how far the two crystals would react in time, or whether this interface could be grown. Other faces, endings or oxygen contents can give very different values."], "caution": "Some of these results are doubtful; see the notes after them.", "substrate": {"formula": "WC", "space_group": "P-6m2", "lattice_lengths_A": [2.905, 2.905, 2.833], "face": "(10-10)", "cells_in_the_ending": 1, "outer_planes_before_relaxing": "C, W at 0.8 Å, C at 2.5 Å", "on_the_relaxed_bare_face": "each element's outermost atom lies at a depth of 0.0 Å for C and 0.6 Å for W", "bare_work_function_eV": 5.49}, "film": {"formula": "LaMg2", "space_group": "Fd-3m", "lattice_lengths_A": [8.759, 8.759, 8.759], "face": "(100)", "cells_in_the_ending": 1, "outer_planes_before_relaxing": "La, Mg₂ at 1.1 Å, La at 2.2 Å", "on_the_relaxed_bare_face": "each element's outermost atom lies at a depth of 0.0 Å for La and 0.8 Å for Mg", "note": "The lattice lengths are the unstrained crystal's, and the bare levels the strained film's.", "bare_work_function_eV": 2.88}, "fit": "2 cells of LaMg₂(100) on 9 of WC(10-10), with [010] along [0001], in 74.1 Å² and 126 atoms; the film is strained by −0.5% and −3.0% in the plane and +1.2% along its normal", "values": {"work_of_separation_J_per_m2": 3.26, "shortest_distance_across_A": 2.26, "contact_potential_eV": -2.62}, "standard_errors": {}, "definitions": {"work_of_separation_J_per_m2": "The energy to part the interface into two relaxed slabs, with the film still strained.", "shortest_distance_across_A": "The shortest distance between an atom of the substrate and one of the film.", "contact_potential_eV": "The film's work function less the substrate's, on the bare faces that join."}, "search": ["the learned potential PET-MAD, with D3's dispersion, relaxed 30 placings of 3 pairs of endings, and has a work of separation of 3.08 J/m² for this one", "WC ends, before relaxing and in one cell of its face, in C, W at 0.8 Å, C at 2.5 Å", "LaMg₂ ends, before relaxing and in one cell of its face, in La, Mg₂ at 1.1 Å, La at 2.2 Å"], "other_endings": ["in the same DFT with LaMg₂ ending in Mg₂, La at 1.1 Å, Mg₂ at 2.2 Å, which ranks 0.35 J/m² behind: contact potential −1.94 eV and work of separation 2.93 J/m², with a bare work function of 3.56 eV for LaMg₂ and Mg–C nearest across (its joined cell's furthest atom, of La, moved 0.82 Å)", "in the same DFT with LaMg₂ ending in Mg, La at 1.1 Å, Mg₂ at 2.2 Å (the cut goes through a plane of Mg₂, and leaves it partly filled, with Mg), which ranks 0.77 J/m² behind: contact potential −2.19 eV and work of separation 2.55 J/m², with a bare work function of 3.30 eV for LaMg₂ and Mg–C nearest across (its joined cell's furthest atom, of La, moved 0.77 Å; less sure, for a rearranged bare slab)"], "bonding": "shortest distance across 2.26 Å (Mg–C, the film's atom first); contacts within 1.17 times their covalent radii and 0.7 Å of both atoms' shortest: Mg–C 8.1 per nm² at 2.26–2.52 Å, La–C 16.2 per nm² at 2.58–3.02 Å, La–W 4.1 per nm² at 2.75–2.94 Å, Mg–W 5.4 per nm² at 2.92 Å", "structure": {"cell_A": [[8.499, 0.0, 0.0], [0.0, 8.715, 0.0], [0.0, 0.0, 38.4]], "symbols": "W C W C W C W C W C W C W C W C W C W C W C W C W C W C W C W C W C W C W C W C W C W C W C W C W C W C W C W C W C W C W C W C W C W C W C W C W C W C W C W C W C W C W C W C W C Mg Mg La Mg Mg La Mg Mg La Mg Mg La Mg Mg La Mg Mg La Mg Mg La Mg Mg La Mg Mg La Mg Mg La Mg Mg La Mg Mg La", "substrate_atoms": 90, "positions_from_the_learned_potential_A": [[8.5, 8.71, 7.25], [1.41, 1.45, 7.97], [8.5, 1.45, 9.68], [1.41, 8.71, 10.53], [0.0, 0.0, 12.21], [1.42, 1.45, 13.05], [0.0, 1.46, 14.72], [1.44, 0.0, 15.53], [0.0, 8.71, 17.12], [1.4, 1.44, 18.04], [8.5, 2.9, 7.25], [1.41, 4.36, 7.97], [8.5, 4.36, 9.68], [1.41, 2.9, 10.53], [0.0, 2.9, 12.21], [1.42, 4.36, 13.05], [8.5, 4.36, 14.74], [1.42, 2.91, 15.59], [8.5, 2.89, 17.3], [1.44, 4.37, 18.04], [8.5, 5.81, 7.25], [1.41, 7.26, 7.97], [8.5, 7.26, 9.68], [1.41, 5.81, 10.53], [0.0, 5.81, 12.21], [1.42, 7.26, 13.05], [8.5, 7.26, 14.72], [1.39, 5.81, 15.54], [0.01, 5.82, 17.33], [1.42, 7.26, 17.98], [2.83, 8.71, 7.25], [4.25, 1.45, 7.97], [2.83, 1.45, 9.68], [4.24, 8.71, 10.53], [2.83, 0.0, 12.21], [4.25, 1.45, 13.05], [2.84, 1.45, 14.74], [4.25, 0.0, 15.6], [2.83, 8.7, 17.33], [4.27, 1.47, 18.16], [2.83, 2.9, 7.25], [4.25, 4.36, 7.97], [2.83, 4.36, 9.68], [4.24, 2.9, 10.53], [2.83, 2.9, 12.21], [4.25, 4.36, 13.05], [2.83, 4.35, 14.72], [4.24, 2.9, 15.57], [2.84, 2.92, 17.3], [4.26, 4.35, 18.01], [2.83, 5.81, 7.25], [4.25, 7.26, 7.97], [2.83, 7.26, 9.68], [4.24, 5.81, 10.53], [2.83, 5.81, 12.21], [4.25, 7.26, 13.05], [2.84, 7.27, 14.72], [4.27, 5.81, 15.53], [2.84, 5.81, 17.12], [4.25, 7.24, 18.04], [5.66, 8.71, 7.25], [7.08, 1.45, 7.97], [5.66, 1.45, 9.68], [7.08, 8.71, 10.53], [5.67, 0.0, 12.21], [7.08, 1.45, 13.05], [5.66, 1.45, 14.73], [7.06, 8.71, 15.53], [5.68, 0.0, 17.3], [7.08, 1.45, 18.01], [5.66, 2.9, 7.25], [7.08, 4.36, 7.97], [5.66, 4.36, 9.68], [7.08, 2.9, 10.53], [5.67, 2.9, 12.21], [7.08, 4.36, 13.05], [5.67, 4.36, 14.73], [7.09, 2.91, 15.57], [5.67, 2.9, 17.21], [7.07, 4.34, 18.16], [5.66, 5.81, 7.25], [7.08, 7.26, 7.97], [5.66, 7.26, 9.68], [7.08, 5.81, 10.53], [5.67, 5.81, 12.21], [7.08, 7.26, 13.05], [5.67, 7.26, 14.74], [7.09, 5.81, 15.6], [5.66, 5.8, 17.3], [7.09, 7.28, 18.05], [0.32, 1.73, 31.15], [2.43, 3.94, 31.15], [5.62, 2.83, 30.12], [2.45, 1.75, 29.05], [4.54, 8.29, 29.06], [3.49, 5.03, 28.06], [4.56, 1.75, 26.87], [2.43, 8.29, 26.88], [1.37, 2.84, 25.79], [6.68, 1.76, 24.69], [4.56, 3.93, 24.69], [3.42, 0.62, 23.26], [0.28, 1.88, 22.54], [2.47, 3.85, 22.53], [5.66, 2.9, 20.17], [2.58, 1.8, 20.01], [4.59, 8.44, 20.02], [2.93, 5.7, 19.88], [4.57, 6.09, 31.15], [6.68, 8.3, 31.15], [1.37, 7.19, 30.12], [6.7, 6.1, 29.05], [0.29, 3.94, 29.06], [7.74, 0.67, 28.06], [0.32, 6.11, 26.87], [6.68, 3.93, 26.88], [5.62, 7.2, 25.79], [2.43, 6.11, 24.69], [0.31, 8.29, 24.69], [7.8, 5.04, 23.34], [4.68, 6.1, 22.56], [6.6, 8.31, 22.55], [1.4, 7.25, 21.9], [6.76, 6.06, 20.03], [0.25, 3.99, 20.02], [8.4, 0.11, 19.87]], "relaxed_positions_A": [[8.5, 8.71, 7.25], [1.41, 1.45, 7.97], [8.5, 1.45, 9.68], [1.41, 8.71, 10.53], [0.0, 0.0, 12.21], [1.42, 1.45, 13.05], [0.0, 1.46, 14.72], [1.43, 0.0, 15.54], [0.01, 8.7, 17.14], [1.39, 1.44, 18.04], [8.5, 2.9, 7.25], [1.41, 4.36, 7.97], [8.5, 4.36, 9.68], [1.41, 2.9, 10.53], [0.0, 2.9, 12.21], [1.42, 4.36, 13.05], [8.5, 4.36, 14.73], [1.42, 2.9, 15.58], [8.49, 2.88, 17.28], [1.44, 4.37, 18.04], [8.5, 5.81, 7.25], [1.41, 7.26, 7.97], [8.5, 7.26, 9.68], [1.41, 5.81, 10.53], [0.0, 5.81, 12.21], [1.42, 7.26, 13.05], [8.5, 7.25, 14.72], [1.4, 5.81, 15.54], [0.01, 5.82, 17.29], [1.42, 7.26, 17.94], [2.83, 8.71, 7.25], [4.25, 1.45, 7.97], [2.83, 1.45, 9.68], [4.24, 8.71, 10.53], [2.83, 0.0, 12.21], [4.25, 1.45, 13.05], [2.83, 1.45, 14.73], [4.25, 0.0, 15.59], [2.82, 8.7, 17.29], [4.26, 1.47, 18.13], [2.83, 2.9, 7.25], [4.25, 4.36, 7.97], [2.83, 4.36, 9.68], [4.24, 2.9, 10.53], [2.83, 2.9, 12.21], [4.25, 4.36, 13.05], [2.83, 4.35, 14.72], [4.24, 2.9, 15.56], [2.84, 2.93, 17.28], [4.27, 4.34, 17.99], [2.83, 5.81, 7.25], [4.25, 7.26, 7.97], [2.83, 7.26, 9.68], [4.24, 5.81, 10.53], [2.83, 5.81, 12.21], [4.25, 7.26, 13.05], [2.84, 7.27, 14.72], [4.26, 5.81, 15.54], [2.82, 5.82, 17.14], [4.24, 7.23, 18.05], [5.66, 8.71, 7.25], [7.08, 1.45, 7.97], [5.66, 1.45, 9.68], [7.08, 8.71, 10.53], [5.67, 0.0, 12.21], [7.08, 1.45, 13.05], [5.66, 1.45, 14.73], [7.07, 8.72, 15.54], [5.68, 0.01, 17.27], [7.07, 1.46, 17.99], [5.66, 2.9, 7.25], [7.08, 4.36, 7.97], [5.66, 4.36, 9.68], [7.08, 2.9, 10.53], [5.67, 2.9, 12.21], [7.08, 4.36, 13.05], [5.67, 4.36, 14.73], [7.09, 2.91, 15.56], [5.67, 2.9, 17.19], [7.07, 4.34, 18.13], [5.66, 5.81, 7.25], [7.08, 7.26, 7.97], [5.66, 7.26, 9.68], [7.08, 5.81, 10.53], [5.67, 5.81, 12.21], [7.08, 7.26, 13.05], [5.67, 7.26, 14.73], [7.08, 5.81, 15.59], [5.65, 5.8, 17.27], [7.09, 7.29, 18.05], [0.34, 1.76, 31.28], [2.45, 3.97, 31.29], [5.64, 2.86, 30.25], [2.46, 1.78, 29.19], [4.56, 8.32, 29.19], [3.51, 5.06, 28.19], [4.58, 1.78, 27.0], [2.45, 8.32, 27.01], [1.39, 2.87, 25.93], [6.7, 1.78, 24.82], [4.58, 3.96, 24.82], [3.53, 0.73, 23.34], [0.31, 1.86, 22.62], [2.48, 3.9, 22.6], [5.67, 2.9, 20.13], [2.55, 1.79, 19.95], [4.58, 8.42, 19.96], [3.04, 5.61, 19.88], [4.59, 6.12, 31.28], [6.69, 8.33, 31.29], [1.39, 7.22, 30.25], [6.71, 6.13, 29.19], [0.31, 3.97, 29.19], [7.76, 0.7, 28.19], [0.33, 6.14, 27.0], [6.7, 3.96, 27.01], [5.64, 7.23, 25.93], [2.45, 6.14, 24.82], [0.33, 8.32, 24.82], [7.75, 5.02, 23.34], [4.65, 6.15, 22.64], [6.64, 8.33, 22.62], [1.41, 7.25, 21.84], [6.75, 6.09, 19.96], [0.28, 4.01, 19.95], [8.3, 0.2, 19.88]], "largest_force_eV_per_A": 0.057}, "notes_on_the_results": {"warnings": ["The joined cell has rearranged, moving an atom of La in LaMg₂ by 1.4 Å, and another search could end elsewhere."]}, "run_times": ["structure search with the learned potential PET-MAD and D3 (126 atoms): 294 s on 16 vCPUs (AMD EPYC).", "r²SCAN+rVV10 relaxation of a slab in our DFT code, 7 runs (36 to 126 atoms): 47 to 249 s each on 16 vCPUs (AMD EPYC, Intel Xeon).", "r²SCAN+rVV10 single point of a slab in our DFT code, 7 runs (36 to 126 atoms): 26 to 172 s each on 16 vCPUs (AMD EPYC)."]}